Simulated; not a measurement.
{"formula": "Ti3TaAl2C2", "space_group": "P3m1", "property": "phonon-limited electrical resistivity", "method": {"name": "Harmonic phonons and their coupling to the electrons by linear response in PBEsol, with spin–orbit coupling, and then the Boltzmann equation, whose result our own script scales to the converged plasma energy", "program": "dft", "known_error": "In our tests on 16 heavy metals it gave 0.6 to 1.3 times the measured resistivities, and typically 0.85 times."}, "notes": ["The mesh of phonons stands for a supercell 12 Å wide. The electrons' smearing of 0.4 eV, with which the phonons were calculated, can hide a weak charge-density wave. For the sums over the Fermi surface, the phonons and their coupling were interpolated onto a much denser mesh.", "The resistivity that is given without an axis is the inverse of the conductivity's mean over directions, the mean free path is a mean too, and the plasma energy a root mean square.", "The wire is a square one along the best of three directions at right angles, whose walls scatter every electron diffusely. Wires in other directions may differ: in our two tests on cubic metals, they gave up to 7% more in NiAl, and about twice as much in ReO₃.", "In our tests on 19 superconductors, which were without spin–orbit coupling, λ in PBEsol missed the value inferred from experiment by a factor of 1.4 on average.", "It's in PBEsol since we don't run r²SCAN's linear response with spin–orbit coupling."], "caution": "Some of these results are doubtful; see the notes after them.", "values": {"resistivity_300K_microohm_cm": 20, "resistivity_by_axis_300K_microohm_cm": {"a": 16, "c": 47}, "resistivity_rise_300K_percent_per_K": 0.43, "resistivity_77K_microohm_cm": 1.5, "resistivity_of_8nm_wire_along_best_of_three_axes_300K_microohm_cm": 30, "current_weighted_mean_free_path_300K_nm": 11, "drude_lifetime_300K_fs": 24, "electronic_thermal_conductivity_by_wiedemann_franz_300K_W_per_m_K": 36, "plasma_energy_eV": 3.2, "plasma_energy_by_axis_eV": {"a": 3.6, "c": 2.1}, "root_mean_square_fermi_speed_1e6_m_per_s": 0.37, "states_of_both_spins_at_fermi_level_per_eV_per_atom": 0.37, "electron_phonon_coupling_lambda": 0.2, "transport_electron_phonon_coupling": 0.21, "phonon_energy_below_which_half_of_the_transport_coupling_lies_meV": 32, "phonon_energy_below_which_half_of_the_resistivity_at_77K_lies_meV": 22}, "structure": {"cell": {"a": 3.052, "c": 13.804}, "sites": [["Ti", "1a", 0, 0, 0], ["Ti", "1a", 0, 0, 0.33], ["Ti", "1b", "1/3", "2/3", 0.4972], ["Ta", "1b", "1/3", "2/3", 0.8245], ["Al", "1a", 0, 0, 0.6605], ["Al", "1b", "1/3", "2/3", 0.1651], ["C", "1c", "2/3", "1/3", 0.4131], ["C", "1c", "2/3", "1/3", 0.9174]], "relaxed_in": "r²SCAN", "starting_structure": "a calculated one, made by putting other elements into a structure from the Materials Project or the Crystallography Open Database and relaxing it with the learned potential PET-OMat"}, "ground_state": {"method": "r²SCAN", "program": "dft", "energy_above_hull_meV_per_atom": 2, "magnetic_order": "none"}, "notes_on_the_results": {"notes": ["The values aren't for the structure given, but for the one to which it relaxes again in PBEsol without spin–orbit coupling, where its volume is 1.5% smaller.", "In μΩ cm, the resistivity is 1207 times the transport coupling, λ_tr, over the square of the plasma energy in eV, times 0.84 for how fully 300 K excites the phonons, and times 0.93 for the rest: the current favours the states that scatter least, and the bands change within kT of the Fermi level. The rise with temperature and the value at 77 K are by Ziman's formula, which at 77 K lay 10 to 80% above the full Boltzmann equation in our tests.", "The mean free path isn't scaled to the converged plasma energy, and its convergence with the mesh for the Fermi surface wasn't checked. With an eighth of the points on the mesh for the Fermi surface, the resistivity comes out within 1%, and the wire's differs by under 1%. The full mesh's density of states is within 3% of the converged one. The phonons' own mesh wasn't refined. At q = (0, 0, 0.5) and q = (0.5, 0, 0.5) in the reciprocal axes of the cell that is given, where a distortion would double the primitive cell, the phonons are merely interpolated, so an instability there could be missed."]}, "run_times": {"this_property": ["PBEsol single point, 2 runs (8 atoms): 7 s (128 k-points) and 20 s (972 k-points) on 4 vCPUs (Intel Xeon).", "PBEsol relaxation (8 atoms, 432 k-points, 5 steps): 17 s on 4 vCPUs (Intel Xeon).", "PBEsol+SOC DFPT electron–phonon coupling with its ground state, Boltzmann resistivity and Eliashberg equations (8 atoms, 432 k-points, 16-point q-mesh, 8,192-point fine k- and q-mesh): 44 min on 60 vCPUs (AMD EPYC).", "Together these used 44 vCPU-hours."]}}